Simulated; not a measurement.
{"formula": "HfFe4Zn8", "space_group": "I4/mmm", "property": "plasma frequency and Fermi velocity", "method": {"name": "r²SCAN", "program": "The DFT code and BoltzTraP2 26.3.1", "known_error": "In our tests on 28 metals, its plasma frequencies missed the measured ones by 13% in the median and were mostly too high, most of all in the magnets Fe and FeSn, at 1.7 and 2.6 times the measured."}, "notes": ["BoltzTraP2 interpolated the bands from 1323 irreducible k-points. The sums over the Fermi surface are at 300 K, without spin–orbit coupling. The plasma frequency is Drude's, unscreened. All electrons are taken to have one mean free path λ, which isn't calculated. Correlations that make electrons heavier are left out.", "These are the figures of the magnetic order that is given, and can change much with that order.", "The remaining notes are on the crystal's structure and ground state.", "r²SCAN puts the magnetic metals Cr, Fe and Co too low in energy beside many of their compounds, so one that has been made can seem unstable, most of all where that element is among its competing phases.", "r²SCAN can give a metal moments that are too large, or that the real one lacks, and can choose the wrong order."], "values": {"plasma_frequency_eV": 2.97, "rms_fermi_velocity_1e5_m_per_s": 2.7, "resistivity_times_mean_free_path_1e-16_ohm_m2": 16.0, "lowest_plasma_frequency_eV": 2.89, "highest_plasma_frequency_eV": 3.11, "resistivity_times_mean_free_path_along_best_axis_1e-16_ohm_m2": 14.3, "resistivity_times_mean_free_path_along_worst_axis_1e-16_ohm_m2": 17.1}, "structure": {"cell": {"a": 8.526, "c": 5.008}, "sites": [["Hf", "2a", 0, 0, 0], ["Fe", "8f", 0.25, 0.25, 0.25], ["Zn", "8i", 0.3394, 0, 0], ["Zn", "8j", 0.2827, 0.5, 0]], "relaxed_in": "r²SCAN", "starting_structure": "a guess, made by putting other elements into a known structure and scaling its cell"}, "ground_state": {"method": "r²SCAN", "program": "dft", "energy_above_hull_meV_per_atom": 93, "magnetic_order": "antiferromagnetic"}, "notes_on_the_results": {"notes": ["The plasma frequency is 2.89 eV in the ab plane and 3.11 along c, with a root mean square of 2.97. On their own k-mesh, these sums have 0.65 states per eV and atom at the Fermi level.", "The resistivity times λ is 17.1 × 10⁻¹⁶ Ω m² in the ab plane and 14.3 along c, with a harmonic mean of 16.0."]}, "run_times": {"this_property": ["r²SCAN single point with band energies, 8 runs (13 atoms, 500 k-points, spin-polarised): from 23 s (bands at 82 k-points) to 5.9 min (bands at 661 k-points) on 16 vCPUs, summing to 11 min.", "BoltzTraP2, band interpolation and Boltzmann transport, 4 runs (13 atoms, 14 bands): from 4 s (82 irreducible k-points) to 11 s (1,323 irreducible k-points) on 4 vCPUs (AMD EPYC), summing to 24 s.", "Together these used 2.9 vCPU-hours."]}}